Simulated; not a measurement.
{"formula": "YScAgGa", "space_group": "F-43m", "property": "optical response and colour of a metal", "method": {"name": "r²SCAN", "program": "dft", "known_error": "In our tests on 21 metals, its reflectance near 633 nm missed the measured one by 4 percentage points in the median, but by 19 to 28 in copper, TiN and AuAl₂, and in an earlier test by 38 in VN."}, "notes": ["The spectrum is that of independent particles, without local fields or spin–orbit coupling. The free electrons' damping isn't calculated, but taken as 0.1 eV. The transitions between bands are smeared by 0.1 eV, and their lifetimes, which would smooth peaks and dips, are left out.", "A reflectance is a flat surface's at normal incidence, and the colour is that of its mirror reflection in daylight. They and ε are means over polarisations. The film is free-standing and has that mean ε, and the sunlight is AM1.5G. The sphere is far smaller than the wavelength, and a value for a range is a mean over photon energy. The dip is the lowest clear local minimum from 390 to 750 nm, and its place is only rough.", "r²SCAN puts the filled d bands of Ag too high, so any transitions from them begin too low, in a true metal by some tenths of an eV.", "The lowest plasmon is taken as the first energy at which ε₁ rises through zero with an ε₂ under 2, or under 5 if that zero is sharp. The strongest peak of energy loss can lie far higher. Over 8 eV ε₁ often grazes zero, so the plasmon can be many eV wide, and another zero could have counted. Its energy hasn't been tested against measurement."], "structure": {"cell": {"a": 7.001}, "sites": [["Y", "4a", 0, 0, 0], ["Sc", "4b", 0.5, 0.5, 0.5], ["Ag", "4c", 0.25, 0.25, 0.25], ["Ga", "4d", 0.75, 0.75, 0.75]], "relaxed_in": "r²SCAN", "starting_structure": "a calculated one from the Alexandria database"}, "values": {"unscreened_plasma_energy_of_free_electrons_eV": 3.13, "lowest_plasmon_eV": 12.55, "interband_onset_eV": null, "reflectance_percent": {"450 nm": 43, "550 nm": 44, "633 nm": 49, "650 nm": 50}, "permittivity_at_633_nm": {"ε1": 0.14, "ε2": 15}, "dip_in_reflectance": {"wavelength_nm": 400, "reflectance_percent": 41}, "interband_ε2": {"0.5 eV": 44, "0.75 eV": 42, "1 eV": 21, "1.25 eV": 17, "1.5 eV": 23, "2 eV": 14, "3 eV": 11, "5 eV": 8.0}, "colour_CIELAB": {"L*": 72, "a*": 4, "b*": 2, "C*": 4}, "sunlight_absorbed_by_an_opaque_piece_percent": 49, "daylight_through_a_10_nm_film_percent": 33, "absorption_of_a_small_sphere_in_water_um2_per_um3": {"400 to 700 nm": 17, "700 to 1350 nm": 6.3}, "mean_interband_ε2_from_800_to_2500_nm": 30}, "ground_state": {"method": "r²SCAN", "program": "dft", "energy_above_hull_meV_per_atom": 50, "magnetic_order": "none"}, "notes_on_the_results": {"notes": ["The mean ε₁ first rises through zero at 0.41 eV, but with an ε₂ of 36 that is too damped to count as a plasmon. The lowest zero that is sharp, or has little loss, is the plasmon at 12.55 eV.", "Up to 8 eV, the mean ε₂ of the transitions between bands has local peaks of 57 at 0.6 eV, 24 at 1.6 eV and 8.5 at 5.2 eV. It is already over 1 at 0.3 eV, the lowest energy that is looked at, so no onset is given. A clear window, in which it stays under 1 just above the plasmon, is looked for only where the plasmon lies under 5 eV.", "Between 0.5 and 5 eV, a small sphere of it in water absorbs with its most prominent peak at 4.60 eV, where its cross-section for each volume is 72 μm² per μm³ and ε is −1.8 + 6.4i. The sphere's plasmon needs ε₁ near −3.5 and a small ε₂."]}, "run_times": {"this_property": ["r²SCAN single point with independent-particle optics (4 atoms, 9×9×9 k-mesh, 64 bands, k·p interpolation between the k-points): 20 s on 4 vCPUs (AMD EPYC)."]}}